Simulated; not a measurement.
{"formula": "Ba2Cu3ScO6", "space_group": "P4/mmm", "property": "electric field gradients and quadrupole couplings", "method": {"name": "r²SCAN+U (U = 3 eV on Cu)", "program": "dft", "known_error": "In our tests on 74 crystals, none a known magnet or with a U, 83 quadrupole couplings lay typically 10% from the measured ones, but small ones can be far off, and in four salts with nearly degenerate d orbitals Fe's Mössbauer splittings were mostly 1.6 to 3 times too large."}, "notes": ["The gradients are for atoms at rest. Vzz is the tensor's principal value of largest size. A coupling is the size of eQVzz/h, for the isotope's tabulated quadrupole moment Q (Stone, IAEA, INDC(NDS)-0833, 2021). A site's number counts its element's sites in the structure's order.", "The gradients are those of the magnetic state, whose order, uneven filling of the orbitals or slight distortion can give a site a gradient or an asymmetry that the structure's symmetry forbids. Where it makes a site's atoms differ, the largest is given. An NQR line leaves out the hyperfine field of that order, which would split it.", "The remaining notes are on the crystal's structure and ground state.", "In our tests on ten oxides and oxychlorides of divalent Cu, the gap in r²SCAN with a U missed measured ones by 0.4 eV on average, and was from 1.0 too narrow to 0.4 too wide.", "r²SCAN+U can choose the wrong magnetic order, or give one to a crystal that really has none."], "caution": "The crystal's structure or ground state is in some doubt; see the notes after the results.", "structure": {"cell": {"a": 3.794, "c": 11.856}, "sites": [["Ba", "2g", 0, 0, 0.1986], ["Cu", "1c", 0.5, 0.5, 0], ["Cu", "2h", 0.5, 0.5, 0.373], ["Sc", "1b", 0, 0, 0.5], ["O", "2h", 0.5, 0.5, 0.1529], ["O", "4i", 0, 0.5, 0.3886]], "relaxed_in": "r²SCAN+U (U = 3 eV on Cu)", "starting_structure": "a calculated one from the Alexandria database"}, "values": {"sites": {"Ba": {"Vzz_1e21_V_per_m2": 14.4, "asymmetry": 0.0, "isotope": "137Ba", "quadrupole_coupling_size_MHz": 82.1, "highest_NQR_line_MHz": 41.0}, "Cu1": {"Vzz_1e21_V_per_m2": -12.3, "asymmetry": 0.0, "Vzz_axis": "along c (towards a neighbouring O)", "isotope": "63Cu", "quadrupole_coupling_size_MHz": 65.5, "highest_NQR_line_MHz": 32.8}, "Cu2": {"Vzz_1e21_V_per_m2": -6.22, "asymmetry": 0.0, "Vzz_axis": "along c", "isotope": "63Cu", "quadrupole_coupling_size_MHz": 33.1, "highest_NQR_line_MHz": 16.6}, "Sc": {"Vzz_1e21_V_per_m2": 0.22, "asymmetry": 0.0, "isotope": "45Sc", "quadrupole_coupling_size_MHz": 1.17, "highest_NQR_line_MHz": 0.251}, "O1": {"Vzz_1e21_V_per_m2": 7.43, "asymmetry": 0.0, "isotope": "17O", "quadrupole_coupling_size_MHz": 4.6, "highest_NQR_line_MHz": 1.38}, "O2": {"Vzz_1e21_V_per_m2": 8.48, "asymmetry": 0.01, "isotope": "17O", "quadrupole_coupling_size_MHz": 5.25, "highest_NQR_line_MHz": 1.58}}}, "ground_state": {"method": "r²SCAN+U", "program": "dft", "energy_above_hull_meV_per_atom": 64, "magnetic_order": "antiferromagnetic"}, "notes_on_the_results": {"notes": ["By Löwdin's projections, Cu1's d orbitals hold 9.65 electrons, and dxy + dx²−y² − (dxz + dyz)/2 − dz² is +0.30, with z along the axis of Vzz; Cu2's d orbitals hold 9.32 electrons, and dxy + dx²−y² − (dxz + dyz)/2 − dz² is −0.54, with z along the axis of Vzz. These counts move charge from anions to cations, so they compare only between sites with like neighbours, and to about 0.03 electron. A positive imbalance makes Vzz more positive, but uneven p orbitals, which aren't counted, often outweigh it.", "The remaining notes are on the crystal's structure and ground state.", "The electrons with a U may settle in several states, and this is the lowest that a search found in this cell."]}, "run_times": {"this_property": ["r²SCAN+U single point with electric field gradients (24 atoms, 128 k-points, spin-polarised): 66 s on 16 vCPUs (Intel Xeon).", "r²SCAN+U single point (24 atoms, 128 k-points, spin-polarised): 23 s on 16 vCPUs (AMD EPYC).", "Together these used 24 vCPU-minutes."]}}